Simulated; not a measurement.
{"formula": "AcHTe", "space_group": "P-6m2", "property": "refractive index and optical absorption", "method": {"name": "r²SCAN+rVV10 by independent particles, moved to HSE06's gap, without excitons, local fields, phonons or spin–orbit coupling", "program": "dft", "known_error": "In our tests on 54 crystals with direct gaps over 1.2 eV, it missed the refractive index measured below the gap by 3% on average, while Abbe numbers were about a quarter too high, and absorption near the edge was often only half the measured."}, "notes": ["If p, d or f levels of Te form a band edge, spin–orbit coupling mixes them, which can shrink the spread between polarisations.", "The onsets share the error of HSE06's gap. In our tests on 150 semiconductors to which it gave 1 to 4 eV, HSE06 missed the measured gap by 0.3 eV on average, and was up to about 1 eV too narrow in ionic ones.", "The remaining notes are on the crystal's structure and ground state.", "The gap in r²SCAN+rVV10 is typically 20 to 30% too narrow, by our tests.", "With spin–orbit coupling a gap in r²SCAN+rVV10 is usually too narrow, so it needn't be nearer the real one than the gap without."], "caution": "Some of these results are doubtful; see the notes after them.", "values": {"refractive_index_at_long_wavelengths": 2.68, "electronic_permittivity": 7.19, "refractive_index_at_589_nm": 2.9, "refractive_index_at_589_nm_by_polarisation": {"across c": 2.87, "along c": 2.96}, "birefringence_at_long_wavelengths": 0.09, "birefringence_at_589_nm": 0.097, "abbe_number": 9.6, "onset_of_direct_absorption_at_1_per_μm_eV": 2.97, "onset_above_band_gap_eV": 0.21, "onset_of_direct_absorption_at_10_per_μm_eV": 3.41, "direct_absorption_at_589_nm_per_μm": 0, "efficiency_of_an_ideal_solar_cell_0.5_μm_thick_by_direct_absorption_percent": 4.5}, "structure": {"cell": {"a": 4.383, "c": 4.573}, "sites": [["Ac", "1a", 0, 0, 0], ["H", "1c", "1/3", "2/3", 0], ["Te", "1f", "2/3", "1/3", 0.5]], "relaxed_in": "r²SCAN+rVV10", "starting_structure": "a calculated one from the Alexandria database"}, "ground_state": {"method": "r²SCAN+rVV10", "program": "dft", "energy_above_hull_meV_per_atom": 0, "magnetic_order": "none"}, "notes_on_the_results": {"notes": ["Every transition is moved up by 0.31 eV, which makes the least direct gap 2.96 eV, as in HSE06. The band gap in HSE06 is 2.76 eV, and without phonons nothing is absorbed between the two.", "The transition across r²SCAN+rVV10's least direct gap, at Γ, is allowed: its Kane energy 2|p|²/m is 6.91 eV, as a mean over polarisations (10 across c and 0.00 along c). That is summed over the 2 transitions within about 0.03 eV of the lowest.", "Some polarisation reaches 1 per μm at 2.96 eV, and at 3.33 eV all of them do, a spread of 0.37 eV. By axis, it is first reached at 2.96 eV across c and 3.33 eV along c.", "Up to 10 eV, the mean ε₂, smoothed by 0.1 eV, has a peak of 14 at 4.9 eV.", "Sunlight (AM1.5G) offers 3.4 mA/cm² above the band gap of 2.76 eV, of which a film 500 nm thick on a mirror, with no reflection at its front, absorbs 2.0 by direct transitions. With only the radiative loss of a perfect absorber with that gap, a film's efficiency would be 4.5%.", "Spin–orbit coupling, which is left out, narrows the least direct gap by 0.30 eV, and may move the onsets by as much. The Abbe number would be lower, with the edge so near to blue light."]}, "run_times": {"this_property": ["HSE06 single point with band energies (3 atoms, 135 k-points, bands at 4 k-points): 12 s on 16 vCPUs (Intel Xeon).", "r²SCAN+rVV10 single point with independent-particle optics, 2 runs (3 atoms, 294 k-points): 15 s (1 k-point for the optics, 19 empty bands) and 59 s (27 empty bands, k·p interpolation between the k-points) on 4 vCPUs (Intel Xeon).", "Together these used 8.1 vCPU-minutes."]}}